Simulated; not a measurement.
{"formula": "Mg2Al17", "space_group": "R-3m", "property": "phonon spectrum", "method": {"name": "harmonic phonons by finite displacements in r²SCAN", "program": "The DFT code for the forces and phonopy 4.13 for the interpolation, with our own scripts for the force constants and sums", "known_error": "In our tests on crystals that r²SCAN makes metals without moments, the entropy at 298 K was typically 2% from the measured one and at worst 13% too low (13 crystals), the highest optical frequency at Γ, without any longitudinal shift, typically 4% and at worst 14% (14), and the zone's boundary wasn't tested."}, "notes": ["The force constants are from frozen waves at 4 distinct wavevectors, on a superlattice that is at least 14 Å across. The softest waves were calculated again with more k-points.", "The electrons are smeared by 0.15 eV, which weakens any anomaly that comes from the Fermi surface.", "The sums over the modes are given whether or not the crystal survives to each temperature, and leave out anharmonicity, thermal expansion and the electrons' part.", "The k-points can move a metal's low modes far: in our tests a denser mesh raised one by half in one metal, and made a large imaginary one real in another.", "An instability that the Fermi surface causes between the calculated wavevectors could be missed, as could a weak one to a uniform strain.", "The Debye temperature is that of a Debye spectrum with the same mean frequency, and can lie far from the usual one, which rests on the sound waves.", "Wavevectors q are in the reciprocal axes of the conventional cell."], "caution": "Some of these results are doubtful; see the notes after them.", "values": {"has_imaginary_modes": false, "highest_frequency_cm-1": 449, "optical_frequencies_at_gamma_cm-1": [36, 36, 79, 82, 107, 119, 120, 120, 125, 128, 135, 135, 143, 143, 155, 156, 156, 167, 167, 171, 171, 174, 191, 191, 196, 196, 201, 201, 208, 208, 234, 237, 237, 239, 248, 248, 253, 256, 256, 270, 277, 277, 280, 280, 301, 301, 332, 332, 364, 371, 371, 381, 381, 438], "frequencies_at_zone_boundary_cm-1": {"q = (1/2, 0, 1/2)": [28, 56, 63, 79, 80, 87, 96, 100, 106, 114, 117, 124, 130, 130, 132, 140, 142, 146, 149, 156, 158, 163, 168, 169, 171, 181, 182, 183, 203, 205, 206, 217, 218, 225, 228, 229, 243, 246, 247, 257, 265, 266, 268, 268, 277, 284, 297, 305, 315, 321, 330, 344, 346, 353, 407, 416, 419], "q = (0, 0, 3/2)": [34, 34, 74, 88, 88, 95, 113, 114, 114, 114, 119, 119, 121, 131, 131, 131, 140, 140, 142, 142, 142, 166, 166, 169, 180, 180, 197, 197, 200, 200, 213, 213, 217, 228, 228, 235, 237, 237, 253, 254, 258, 259, 259, 276, 279, 288, 301, 301, 322, 322, 339, 339, 363, 363, 375, 375, 449], "q = (0, 1/2, 1)": [47, 57, 70, 75, 88, 95, 98, 98, 112, 112, 121, 122, 126, 127, 128, 142, 145, 146, 152, 152, 162, 162, 166, 166, 167, 178, 186, 190, 197, 200, 204, 206, 209, 212, 233, 239, 240, 243, 249, 257, 258, 261, 274, 276, 282, 297, 301, 302, 304, 326, 332, 335, 344, 347, 394, 423, 425]}, "dispersion_cm-1": {"(ζ, 0, 0)": {"ζ = 0": [0, 0, 0, 36, 36, 79, 82, 107, 119, 120, 120, 125, 128, 135, 135, 143, 143, 155, 156, 156, 167, 167, 171, 171, 174, 191, 191, 196, 196, 201, 201, 208, 208, 234, 237, 237, 239, 248, 248, 253, 255, 256, 270, 277, 277, 280, 280, 301, 301, 332, 332, 364, 371, 371, 381, 381, 438], "ζ = 3/4*": [47, 50, 62, 77, 86, 94, 97, 97, 114, 115, 117, 125, 126, 132, 135, 136, 139, 140, 150, 155, 155, 164, 170, 174, 176, 177, 180, 193, 199, 199, 203, 209, 212, 224, 230, 236, 245, 246, 247, 254, 254, 263, 264, 275, 282, 286, 288, 316, 317, 329, 330, 340, 348, 355, 390, 396, 440], "ζ = 3/2": [47, 57, 70, 75, 88, 95, 98, 98, 112, 112, 121, 122, 126, 127, 128, 142, 145, 146, 152, 152, 162, 162, 166, 166, 167, 178, 186, 190, 197, 200, 204, 206, 209, 212, 233, 239, 240, 243, 249, 257, 258, 261, 274, 276, 282, 297, 301, 302, 304, 326, 332, 335, 344, 347, 394, 423, 425]}, "(ζ, ζ, 0)": {"ζ = 0": [0, 0, 0, 36, 36, 79, 82, 107, 119, 120, 120, 125, 128, 135, 135, 143, 143, 155, 156, 156, 167, 167, 171, 171, 174, 191, 191, 196, 196, 201, 201, 208, 208, 234, 237, 237, 239, 248, 248, 253, 255, 256, 270, 277, 277, 280, 280, 301, 301, 332, 332, 364, 371, 371, 381, 381, 438], "ζ = 1/3*": [41, 49, 68, 76, 81, 83, 95, 98, 113, 117, 119, 120, 131, 132, 135, 140, 141, 147, 150, 158, 159, 161, 163, 167, 177, 179, 186, 191, 198, 203, 204, 209, 210, 223, 224, 231, 239, 244, 245, 254, 263, 266, 270, 281, 291, 292, 294, 299, 305, 321, 329, 336, 344, 354, 409, 419, 419], "ζ = 1/2": [47, 57, 70, 75, 88, 95, 98, 98, 112, 112, 121, 122, 126, 127, 128, 142, 145, 146, 152, 152, 162, 162, 166, 166, 167, 178, 186, 190, 197, 200, 204, 206, 209, 212, 233, 239, 240, 243, 249, 257, 258, 261, 274, 276, 282, 297, 301, 302, 304, 326, 332, 335, 344, 347, 394, 423, 425]}, "(0, 0, ζ)": {"ζ = 0": [0, 0, 0, 36, 36, 79, 82, 107, 119, 120, 120, 125, 128, 135, 135, 143, 143, 155, 156, 156, 167, 167, 171, 171, 174, 191, 191, 196, 196, 201, 201, 208, 208, 234, 237, 237, 239, 248, 248, 253, 255, 256, 270, 277, 277, 280, 280, 301, 301, 332, 332, 364, 371, 371, 381, 381, 438], "ζ = 3/4*": [28, 28, 54, 65, 65, 90, 112, 113, 117, 117, 118, 123, 126, 126, 138, 138, 144, 148, 148, 150, 159, 159, 169, 169, 178, 178, 197, 197, 198, 203, 203, 208, 220, 220, 238, 238, 244, 244, 246, 246, 249, 256, 267, 275, 275, 277, 279, 323, 323, 336, 336, 341, 365, 365, 378, 378, 443], "ζ = 3/2": [34, 34, 74, 88, 88, 95, 113, 114, 114, 114, 119, 119, 121, 131, 131, 131, 140, 140, 142, 142, 142, 166, 166, 169, 180, 180, 197, 197, 200, 200, 213, 213, 217, 228, 228, 235, 237, 237, 253, 254, 258, 259, 259, 276, 279, 288, 301, 301, 322, 322, 339, 339, 363, 363, 375, 375, 449]}}, "density_of_states": {"bin_width_cm-1": 25, "percent_of_modes": [0, 3, 3, 6, 9, 11, 11, 7, 9, 9, 8, 6, 4, 5, 2, 1, 3, 1]}, "mean_frequency_cm-1": 206, "mean_frequency_by_element_cm-1": {"Mg": 130, "Al": 215}, "debye_temperature_of_the_mean_frequency_K": 395, "widest_gap_cm-1": 0, "zero_point_energy_meV_per_atom": 38.3, "vibrational_free_energy_meV_per_atom": {"50 K": 38, "100 K": 35, "200 K": 19, "298 K": -6, "600 K": -127, "1000 K": -345}, "vibrational_entropy_J_per_K_mol_atoms": {"50 K": 2.6, "100 K": 8.8, "200 K": 20.7, "298 K": 29.4, "600 K": 45.9, "1000 K": 58.5}, "isochoric_heat_capacity_J_per_K_mol_atoms": {"50 K": 5.3, "100 K": 13.3, "200 K": 20.4, "298 K": 22.7, "600 K": 24.3, "1000 K": 24.7}, "isochoric_specific_heat_at_298_K_J_per_g_K": 0.85, "mean_on_site_force_constant_N_per_m": {"Mg": 27, "Al": 88}, "rms_displacement_along_one_axis_at_298_K_Å": null, "rms_displacement_along_one_axis_at_0_K_Å": null, "rms_displacement_by_axis_at_298_K_Å": null}, "structure": {"cell": {"a": 9.187, "c": 13.874}, "sites": [["Mg", "6c", 0, 0, 0.3781], ["Al", "6c", 0, 0, 0.0973], ["Al", "9d", 0.5, 0, 0.5], ["Al", "18f", 0.3107, 0, 0], ["Al", "18h", 0.1662, 0.8338, 0.4898]], "relaxed_in": "r²SCAN", "starting_structure": "a calculated one from the Alexandria database"}, "ground_state": {"method": "r²SCAN", "program": "dft", "energy_above_hull_meV_per_atom": 104, "magnetic_order": "none"}, "notes_on_the_results": {"notes": ["No mode is imaginary at the wavevectors that were calculated. Between them the interpolation dips to 4i cm⁻¹ in a few modes, which is probably its own error.", "The zone's boundary is listed only where a wave doubles the cell. The softest mode there has 68% of its kinetic energy on Al and 32% on Mg.", "The spectrum has no gap wider than 6 cm⁻¹.", "The displacements are unsettled and may be far off, and the sums at 50 to 200 K are less sure than the rest, since they rest on the longest waves, which the interpolation makes too soft.", "The dispersion's lines are in the reciprocal axes of the conventional cell, and run from Γ up to the wave that doubles the primitive cell. A point with * is interpolated, which is least sure for the lowest branches, and can make a real mode imaginary. Here the interpolation may well make the lowest modes too soft."]}, "run_times": {"this_property": ["r²SCAN single point (19 atoms, 128 k-points): 28 s on 4 vCPUs (Intel Xeon).", "r²SCAN single point, 97 runs: from 11 s (19 atoms, 400 k-points) to 2.4 min (38 atoms, 200 k-points) on 16 vCPUs, summing to 1.8 h.", "phonopy, phonon spectrum and thermal properties from given force constants (19 atoms): 2 s on 4 vCPUs (Intel Xeon).", "phonopy, phonon density of states from given force constants (19 atoms): 1 s on 4 vCPUs (Intel Xeon).", "phonopy, phonon dispersion from given force constants (19 atoms): 1 s on 4 vCPUs (Intel Xeon).", "Together these used 29 vCPU-hours."]}}